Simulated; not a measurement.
{"formula": "ScPt", "space_group": "Pm-3m", "property": "Bader charges", "method": {"name": "r²SCAN, with Bader's analysis of the density", "program": "our DFT code", "known_error": "In our tests on over 100 crystals, our DFT code's and VASP's mean charges of an element differed by 0.01 e in the median, and by about 0.3 e at most, in perchlorates, where our DFT code's match a calculation with all the electrons."}, "notes": ["A Bader charge is not an oxidation state: in a salt it's usually smaller, and in an alloy it also counts how the atoms share the space.", "Our own script averages the atoms' charges, and gives any maximum of the density on a bond between two like atoms of a non-metal or metalloid to those atoms.", "Electrons between the atoms, as in an electride, count as an atom's unless the density has a maximum there.", "The values leave out spin–orbit coupling.", "The remaining notes are on the crystal's structure and ground state.", "A real form can lie above another if it is made at high pressure or temperature. DFT can also misrank two forms, as r²SCAN puts rutile above anatase, and hcp Co above bcc."], "caution": "The crystal's structure or ground state is in some doubt; see the notes after the results.", "values": {"mean_charges_e": {"Sc": 1.69, "Pt": -1.69}, "mean_basin_volumes_Å3": {"Sc": 10.1, "Pt": 25.4}}, "structure": {"cell": {"a": 3.285}, "sites": [["Sc", "1a", 0, 0, 0], ["Pt", "1b", 0.5, 0.5, 0.5]], "relaxed_in": "r²SCAN", "starting_structure": "a calculated one from the Alexandria database"}, "ground_state": {"method": "r²SCAN", "program": "our DFT code", "energy_above_hull_meV_per_atom": 15, "magnetic_order": "none"}, "notes_on_the_results": {"notes": ["The remaining notes are on the crystal's structure and ground state.", "The crystal's relaxation began in space group Pmma with 4 atoms in the primitive cell, and ended within 0.03 Å of the higher symmetry of space group Pm-3m.", "The crystal lies 15 meV per atom above another structure of this formula, one from OQMD in space group Cmcm."]}, "run_times": {"this_property": ["Our DFT code, r²SCAN single point with Bader charges (2 atoms, 5,488 k-points): 6 s on 4 vCPUs (Intel Xeon)."]}}